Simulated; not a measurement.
{"formula": "TiMoCo6", "space_group": "Pmm2", "property": "electric field gradients and quadrupole couplings", "method": {"name": "r²SCAN", "program": "dft", "known_error": "In our tests on 74 crystals, none a known magnet or with a U, 83 quadrupole couplings lay typically 10% from the measured ones, but small ones can be far off, and in four salts with nearly degenerate d orbitals Fe's Mössbauer splittings were mostly 1.6 to 3 times too large."}, "notes": ["The gradients are for atoms at rest. Vzz is the tensor's principal value of largest size. A coupling is the size of eQVzz/h, for the isotope's tabulated quadrupole moment Q (Stone, IAEA, INDC(NDS)-0833, 2021). A site's number counts its element's sites in the structure's order.", "The gradients are those of the magnetic state, whose order, uneven filling of the orbitals or slight distortion can give a site a gradient or an asymmetry that the structure's symmetry forbids. Where it makes a site's atoms differ, the largest is given. An NQR line leaves out the hyperfine field of that order, which would split it.", "The remaining notes are on the crystal's structure and ground state.", "r²SCAN puts the magnetic metals Cr, Fe and Co too low in energy beside many of their compounds, so one that has been made can seem unstable, most of all where that element is among its competing phases.", "r²SCAN can give a metal moments that are too large, or that the real one lacks, and can choose the wrong order."], "caution": "Some of these results are doubtful; see the notes after them.", "structure": {"cell": {"a": 4.141, "b": 4.978, "c": 4.611}, "sites": [["Ti", "1a", 0, 0, 0], ["Mo", "1d", 0.5, 0.5, 0.2426], ["Co", "1b", 0, 0.5, 0.9368], ["Co", "1c", 0.5, 0, 0.3056], ["Co", "2g", 0, 0.2599, 0.473], ["Co", "2h", 0.5, 0.2395, 0.7679]], "relaxed_in": "r²SCAN", "starting_structure": "a calculated one, made by putting other elements into a structure from the Materials Project or the Crystallography Open Database and relaxing it with the learned potential PET-OMat"}, "values": {"sites": {"Ti": {"Vzz_1e21_V_per_m2": 0.95, "asymmetry": 0.88, "isotope": "49Ti", "quadrupole_coupling_size_MHz": 5.68, "highest_NQR_line_MHz": 1.11}, "Mo": {"Vzz_1e21_V_per_m2": -1.29, "asymmetry": 0.47, "isotope": "95Mo", "quadrupole_coupling_size_MHz": 0.689, "highest_NQR_line_MHz": 0.199}, "Co1": {"Vzz_1e21_V_per_m2": -3.86, "asymmetry": 0.91, "Vzz_axis": "along a", "isotope": "59Co", "quadrupole_coupling_size_MHz": 39.2, "highest_NQR_line_MHz": 7.65}, "Co2": {"Vzz_1e21_V_per_m2": -3.84, "asymmetry": 0.92, "Vzz_axis": "along a", "isotope": "59Co", "quadrupole_coupling_size_MHz": 39.0, "highest_NQR_line_MHz": 7.6}, "Co3": {"Vzz_1e21_V_per_m2": 1.82, "asymmetry": 0.76, "Vzz_axis": "at 81° to its shortest bond (to Co)", "isotope": "59Co", "quadrupole_coupling_size_MHz": 18.5, "highest_NQR_line_MHz": 3.72}, "Co4": {"Vzz_1e21_V_per_m2": 0.73, "asymmetry": 0.17, "Vzz_axis": "at 35° to its shortest bond (to Co)", "isotope": "59Co", "quadrupole_coupling_size_MHz": 7.37, "highest_NQR_line_MHz": 1.57}}}, "ground_state": {"method": "r²SCAN", "program": "dft", "energy_above_hull_meV_per_atom": 95, "magnetic_order": "antiferromagnetic"}, "notes_on_the_results": {"notes": ["By Löwdin's projections, Co1's d orbitals hold 7.81 electrons, and dxy + dx²−y² − (dxz + dyz)/2 − dz² is −0.04, with z along the axis of Vzz; Co2's d orbitals hold 7.82 electrons, and dxy + dx²−y² − (dxz + dyz)/2 − dz² is −0.14, with z along the axis of Vzz; Co3's d orbitals hold 7.74 electrons, and dxy + dx²−y² − (dxz + dyz)/2 − dz² is +0.05, with z along the axis of Vzz. These counts move charge from anions to cations, so they compare only between sites with like neighbours, and to about 0.03 electron. A positive imbalance makes Vzz more positive, but uneven p orbitals, which aren't counted, often outweigh it.", "At Ti and Mo, a coarser mesh of k-points may change the gradient by up to a quarter, or by 0.04 × 10²¹ V/m² where it is small.", "Where the asymmetry is near 1, Vzz's sign and axis say little."]}, "run_times": {"this_property": ["r²SCAN single point with electric field gradients, 2 runs (16 atoms, spin-polarised): 62 s (448 k-points) and 1.9 min (990 k-points) on 16 vCPUs (AMD EPYC).", "r²SCAN single point (16 atoms, 480 k-points, spin-polarised): 83 s on 16 vCPUs (AMD EPYC).", "Together these used 70 vCPU-minutes."]}}